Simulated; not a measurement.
{"subject": "A step of wet etching: the Si–Si bond of Si(SiH₃)₂(OH)–SiH₃, attacked in water by HF₂⁻, with 6 further water molecules", "context": "The cluster is a free molecule that stands for one site of silicon, with no lattice to hold it. The etchant is met in buffered and dilute HF. Clusters and etchants are crossed systematically, so this needn't be a workable etch, and one step's rate isn't a film's etch rate.", "cluster_smiles": "O[Si:1]([SiH3])([SiH3])[SiH3:2]", "etchant_smiles": "[F-:3].F", "numbered_atoms": "1 is the centre, 2 leaves it, and 3 or an atom like it attacks. Protons on N, O, S and halogens are free to move, so the names are of the starting forms.", "total_charge": -1, "method": {"search": "A learned potential (OrbMol-v2), with a correction for the solvent that we fitted to DFT, searched at random for the complexes, intermediates and saddles, with protons passing directly or by way of the other molecules. It kept only paths on which the named etchant breaks the named bond, though a water may bind the centre too, and which leave the cluster's other bonds whole. So an attack by another of the molecules, on another bond or on a capping group may be faster. Most of that search ran on a quicker network that we taught to copy the potential, which then refined the lowest. All structures are closed shells, so no path by way of radicals, or of the solid's own electrons and holes, was searched.", "structures_and_vibrations": "B3LYP-D4 in PySCF, in a C-PCM continuum of water with SMD's radii (but at least 2 Å for metals), then converged the lowest candidates, followed each saddle downhill to both its ends by relaxations in short steps, and gave the vibrations, by differences of its forces. Its basis is def2-SVP on H to F, and def2-TZVP on heavier atoms without the main groups' f functions, with diffuse functions on N, chalcogens and halogens. Every structure, vibration and energy here is from DFT or beyond. ", "energies": "Final energies are single points by PySCF, in the def2-TZVPD basis with density fitting, in SMD's continuum of water at 25 °C, with SMD18's radii for Br and I and at least 2 Å for each metal. Elements past Kr have def2's scalar-relativistic core potentials, and there is no other relativity, no spin–orbit coupling and no counterpoise correction. The second continuum is C-PCM, with 1.2 times the van der Waals radii (1.32 Å for H, and at least 2.4 Å for metals) and no surface tensions. The values in a vacuum are on the same structures. There most ions with two or more negative charges don't bind their last electrons, which only the basis holds in. CCSD(T) is a composite estimate of its basis limit in a vacuum, with ωB97M-V's solvation energy added: Hartree–Fock in quadruple zeta, MP2's correlation extrapolated from triple and quadruple zeta (both by PySCF), and Psi4's DLPNO-CCSD(T) less its local MP2 in triple zeta, with its normal cut-offs, but for a tight one on pairs and looser ones on triples. The bases are jun-cc-pV(n+d)Z for H, B to F and Al to Cl, cc-pwCVnZ for the d block, and aug-cc-pwCVnZ less its highest diffuse shell for the heavier p block, with core potentials from Cu on. The d block's outer cores and the heavier p block's d shells are correlated, and other cores are frozen. On 14 small reactions of ours, the local approximation was 0.014 eV (0.6% of their mean size) from canonical CCSD(T) on average, and at most 0.04 eV (3%), and bound every complex a little too weakly.", "charges_and_bond_orders": "Charges, Wiberg's bond orders (both in intrinsic atomic orbitals) and frontier levels are ωB97M-V's in SMD. Atoms are numbered by their lines in that point's own structure, and angles are in degrees.", "free_energies": "A free energy adds to each method's energy the zero-point and thermal terms of a rigid rotor and harmonic oscillator, with Grimme's free-rotor entropy for soft modes, at 1 mol/L. Each state is the lowest arrangement that was found for it, with no symmetry number or entropy of conformers, so values are for one bond. Changes of conformer and of hydrogen bonds, the moves of protons away from an intermediate's centre or within the reactants' and products' complexes, and a metal's uptake of water are all taken to be fast.", "barriers_and_rates": "The barrier is the largest rise in free energy along the path, from the separate reactants, their complex, or any intermediate that is reached before that rise's top. B3LYP-D4, with estimated thermal terms, judges which minima off the path are so reached. But where such a minimum seemed deep enough to raise the barrier, and its way in lay within about 30 kJ/mol of that top, ωB97M-V at 25 °C settles it for all methods. Every method's barrier is along the path that is lowest by ωB97M-V, which needn't be its own lowest. Rates are Eyring's, with no tunnelling or recrossing. The continuum is that of pure water at 25 °C at every temperature, which is a rough stand-in for a hot or concentrated bath, and its own entropy is counted in the energy. Bringing molecules together costs a gas's entropy here, so a barrier from the separate reactants probably grows too fast with temperature, by roughly 15 kJ/mol in 100 K, and these rates give no reliable activation energy."}, "known_errors": "These calculations missed their check against measurements, in every method. On 31 measured rates of molecules in water, ωB97M-V's barriers are 13 kJ/mol (17%) off on average, which is over a hundredfold in rate. It orders 49 of 53 clearly different pairs of molecules' rates rightly, but its differences are about as far off as the measured ones are large. Against 19 etch rates of Si, Ge and their compounds, each taken as one site's barrier, it's 27 kJ/mol (30%) off, and orders only 16 of 21 clear pairs rightly, so it doesn't predict selectivities. Its 22 activation energies are 30 kJ/mol (51%) too low on average. No molecule tested an oxidation, fluoride's attack on Si, or any bond of Si or Ge but Si–O, and nothing tested HfO₂, ZrO₂, a low-k film or any III–V compound but AlN. For Si–Si and Si–H bonds, ωB97M-V's barriers are 4 kJ/mol (5%) off on average against five etch rates of silicon, in baths with no oxidant. In our own tests, three new searches in place of the one, with an earlier and less thorough way of following them up, moved 102 barriers by 4 kJ/mol (6%) on average, 13 of them by over 10, and by at most 26. Converging and vibrating the structures again in a triple-zeta basis on every atom moved 21 smaller cases' barriers by 1.2 kJ/mol (1.4%) on average, and by at most 4. The forces leave out the grid's response. Adding it, on a finer grid, moved 34 structures' free energies by 0.3 kJ/mol on average (0.4% of a typical barrier), and by at most 3.", "separate_reactants": {"about": "The zero of every level is the cluster alone at 1 mol/L, and the etchant together with its waters at 1 mol/L, each in the continuum.", "cluster": {"centre": "Si2", "centre's_charge": 0.52, "centre's_neighbours": [{"atoms": "Si2–Si5", "group": "SiH₃, which leaves", "length_ang": 2.355, "bond_order": 0.95, "charge": 0.36}, {"atoms": "Si2–O1", "group": "OH", "length_ang": 1.682, "bond_order": 0.74, "charge": -0.9, "hydrogen_bonds_accepted": 0, "angle_from_the_leaving_atom": 111}, {"atoms": "Si2–Si3", "group": "SiH₃", "length_ang": 2.348, "bond_order": 0.97, "charge": 0.39, "angle_from_the_leaving_atom": 110}, {"atoms": "Si2–Si4", "group": "SiH₃", "length_ang": 2.355, "bond_order": 0.95, "charge": 0.36, "angle_from_the_leaving_atom": 109}], "highest_filled_eV": -9.275, "lowest_empty_eV": 0.667}, "etchant_with_its_waters": {"molecules": "HF₂⁻ + 6 H₂O", "highest_filled_eV": -11.17}}, "mechanism": "associative: the centre takes a new group, and the bond breaks afterwards", "lowest_path_found": [{"point": "the reactants' complex", "molecules": "Si₄H₁₀O + HF₂⁻ + 6 H₂O", "free_energy_at_25_C_kJ_per_mol": {"ωB97M-V": 22.0, "PBE0-D3(BJ)": 14.6, "r²SCAN-D4": 17.2, "LC-ωPBE-D3(BJ)": 19.8, "ωB97M-V in C-PCM": 17.2}, "energy_without_thermal_terms_by_ωB97M-V_kJ_per_mol": -31.5, "centre": "Si2", "centre's_charge": 0.5, "centre's_neighbours": [{"atoms": "Si2–Si5", "group": "SiH₃, which leaves", "length_ang": 2.347, "bond_order": 0.97, "charge": 0.39}, {"atoms": "Si2–O1", "group": "OH", "length_ang": 1.673, "bond_order": 0.74, "charge": -0.87, "hydrogen_bonds_accepted": 2, "angle_from_the_leaving_atom": 106}, {"atoms": "Si2–Si3", "group": "SiH₃", "length_ang": 2.354, "bond_order": 0.95, "charge": 0.36, "angle_from_the_leaving_atom": 110}, {"atoms": "Si2–Si4", "group": "SiH₃", "length_ang": 2.354, "bond_order": 0.95, "charge": 0.36, "angle_from_the_leaving_atom": 110}]}, {"point": "saddle 1", "what": "Between the two ends of its descents, Si2–F6 forms.", "unstable_mode_per_cm": "101i", "that_mode_mostly_changes": ["Si2–F6"], "free_energy_at_25_C_kJ_per_mol": {"ωB97M-V": 62.8, "PBE0-D3(BJ)": 65.1, "r²SCAN-D4": 61.8, "LC-ωPBE-D3(BJ)": 66.4, "ωB97M-V in C-PCM": 61.6}, "energy_without_thermal_terms_by_ωB97M-V_kJ_per_mol": 4.1, "centre": "Si2", "centre's_charge": 0.61, "centre's_neighbours": [{"atoms": "Si2–Si5", "group": "SiH₃, which leaves", "length_ang": 2.395, "bond_order": 0.89, "charge": 0.25}, {"atoms": "Si2–O1", "group": "OH", "length_ang": 1.705, "bond_order": 0.69, "charge": -0.85, "hydrogen_bonds_accepted": 1, "angle_from_the_leaving_atom": 101}, {"atoms": "Si2–Si3", "group": "SiH₃", "length_ang": 2.345, "bond_order": 0.95, "charge": 0.37, "angle_from_the_leaving_atom": 101}, {"atoms": "Si2–Si4", "group": "SiH₃", "length_ang": 2.346, "bond_order": 0.94, "charge": 0.37, "angle_from_the_leaving_atom": 102}, {"atoms": "Si2–F6", "group": "F", "length_ang": 2.207, "bond_order": 0.16, "charge": -0.67, "hydrogen_bonds_accepted": 2, "angle_from_the_leaving_atom": 179}]}, {"point": "intermediate 1", "what": "an adduct", "molecules": "Si₄H₁₀OF⁻ + HF + 6 H₂O", "free_energy_at_25_C_kJ_per_mol": {"ωB97M-V": 50.7, "PBE0-D3(BJ)": 51.4, "r²SCAN-D4": 48.8, "LC-ωPBE-D3(BJ)": 57.2, "ωB97M-V in C-PCM": 49.6}, "energy_without_thermal_terms_by_ωB97M-V_kJ_per_mol": -10.8, "centre": "Si2", "centre's_charge": 0.71, "centre's_neighbours": [{"atoms": "Si2–Si5", "group": "SiH₃, which leaves", "length_ang": 2.452, "bond_order": 0.82, "charge": 0.17}, {"atoms": "Si2–O1", "group": "OH", "length_ang": 1.729, "bond_order": 0.64, "charge": -0.83, "hydrogen_bonds_accepted": 2, "angle_from_the_leaving_atom": 95}, {"atoms": "Si2–Si3", "group": "SiH₃", "length_ang": 2.355, "bond_order": 0.93, "charge": 0.33, "angle_from_the_leaving_atom": 93}, {"atoms": "Si2–Si4", "group": "SiH₃", "length_ang": 2.358, "bond_order": 0.93, "charge": 0.33, "angle_from_the_leaving_atom": 95}, {"atoms": "Si2–F6", "group": "F", "length_ang": 1.881, "bond_order": 0.3, "charge": -0.63, "hydrogen_bonds_accepted": 2, "angle_from_the_leaving_atom": 179}]}, {"point": "saddle 2", "what": "Between the two ends of its descents, Si2–Si5 breaks and H14 moves from O1 to Si5.", "unstable_mode_per_cm": "36i", "that_mode_mostly_changes": ["Si2–Si5", "Si5–H14"], "free_energy_at_25_C_kJ_per_mol": {"ωB97M-V": 84.8, "PBE0-D3(BJ)": 87.8, "r²SCAN-D4": 87.1, "LC-ωPBE-D3(BJ)": 101.4, "ωB97M-V in C-PCM": 81.5}, "energy_without_thermal_terms_by_ωB97M-V_kJ_per_mol": 40.3, "centre": "Si2", "centre's_charge": 1.09, "centre's_neighbours": [{"atoms": "Si2–Si5", "group": "SiH₃, which leaves", "length_ang": 3.755, "bond_order": 0.05, "charge": -0.25}, {"atoms": "Si2–O1", "group": "OH", "length_ang": 1.664, "bond_order": 0.71, "charge": -0.88, "hydrogen_bonds_accepted": 2, "angle_from_the_leaving_atom": 59}, {"atoms": "Si2–Si3", "group": "SiH₃", "length_ang": 2.358, "bond_order": 0.93, "charge": 0.33, "angle_from_the_leaving_atom": 83}, {"atoms": "Si2–Si4", "group": "SiH₃", "length_ang": 2.36, "bond_order": 0.93, "charge": 0.34, "angle_from_the_leaving_atom": 81}, {"atoms": "Si2–F6", "group": "F", "length_ang": 1.645, "bond_order": 0.6, "charge": -0.57, "hydrogen_bonds_accepted": 1, "angle_from_the_leaving_atom": 162}], "other_changing_bonds": [{"atoms": "O1–H14", "length_ang": 1.033, "bond_order": 0.64}, {"atoms": "Si5–H14", "length_ang": 2.228, "bond_order": 0.21}], "other_imaginary_modes_counted_as_real_per_cm": ["43i"]}, {"point": "the products' complex", "molecules": "Si₃H₇OF₂⁻ + SiH₄ + 6 H₂O", "free_energy_at_25_C_kJ_per_mol": {"ωB97M-V": -91.5, "PBE0-D3(BJ)": -53.8, "r²SCAN-D4": -69.9, "LC-ωPBE-D3(BJ)": -70.7, "ωB97M-V in C-PCM": -86.9}, "energy_without_thermal_terms_by_ωB97M-V_kJ_per_mol": -142.3, "centre": "Si2", "centre's_charge": 1.17, "centre's_neighbours": [{"atoms": "Si2–Si5", "group": "SiH₄, which leaves", "length_ang": 4.48, "bond_order": 0, "charge": 0.57}, {"atoms": "Si2–O1", "group": "OH", "length_ang": 1.683, "bond_order": 0.71, "charge": -0.89, "hydrogen_bonds_accepted": 1}, {"atoms": "Si2–Si3", "group": "SiH₃", "length_ang": 2.359, "bond_order": 0.91, "charge": 0.29}, {"atoms": "Si2–Si4", "group": "SiH₃", "length_ang": 2.357, "bond_order": 0.91, "charge": 0.3}, {"atoms": "Si2–F6", "group": "F", "length_ang": 1.848, "bond_order": 0.36, "charge": -0.61, "hydrogen_bonds_accepted": 2}, {"atoms": "Si2–F7", "group": "F", "length_ang": 1.747, "bond_order": 0.45, "charge": -0.66, "hydrogen_bonds_accepted": 0}]}], "barrier": {"at_25_C_kJ_per_mol": {"ωB97M-V": 84.8, "PBE0-D3(BJ)": 87.8, "r²SCAN-D4": 87.1, "LC-ωPBE-D3(BJ)": 101.4, "ωB97M-V in C-PCM": 81.5}, "range_over_the_methods_kJ_per_mol": 19.9, "that_range_as_percent_of_ωB97M-V's_barrier": 23, "by_ωB97M-V_it_runs": "from the separate reactants to saddle 2", "its_parts_by_ωB97M-V_kJ_per_mol": {"energy_in_a_vacuum": 14.5, "the_continuum": 25.8, "zero_point_energy": -3.9, "thermal_enthalpy": 3.6, "minus_T_times_entropy": 44.8}, "the_same_rise_by_the_structures'_B3LYP-D4_kJ_per_mol": 90.9}, "rates": [{"celsius": 25, "barrier_by_ωB97M-V_kJ_per_mol": 84.8, "log10_of_the_rate_per_second_with_1_mol_per_L_of_etchant": {"ωB97M-V": -2.1, "PBE0-D3(BJ)": -2.6, "r²SCAN-D4": -2.5, "LC-ωPBE-D3(BJ)": -5.0, "ωB97M-V in C-PCM": -1.5}, "log10_of_the_dilute_rate_constant_from_the_separate_reactants_by_ωB97M-V_L_per_mol_s": -2.1}, {"celsius": 80, "barrier_by_ωB97M-V_kJ_per_mol": 94.3, "log10_of_the_rate_per_second_with_1_mol_per_L_of_etchant": {"ωB97M-V": -1.1, "PBE0-D3(BJ)": -1.5, "r²SCAN-D4": -1.4, "LC-ωPBE-D3(BJ)": -3.5, "ωB97M-V in C-PCM": -0.6}}], "another_path": {"mechanism": "associative: the centre takes a new group, and the bond breaks afterwards", "points": ["the reactants' complex", "saddle 1", "intermediate 1", {"point": "saddle 3", "what": "Between the two ends of its descents, Si2–Si5 breaks.", "unstable_mode_per_cm": "109i", "that_mode_mostly_changes": ["Si2–Si5"], "free_energy_at_25_C_kJ_per_mol": {"ωB97M-V": 80.4, "PBE0-D3(BJ)": 79.9, "r²SCAN-D4": 80.8, "LC-ωPBE-D3(BJ)": 94.5, "ωB97M-V in C-PCM": 82.8}, "energy_without_thermal_terms_by_ωB97M-V_kJ_per_mol": 19.9, "centre": "Si2", "centre's_charge": 1.05, "centre's_neighbours": [{"atoms": "Si2–Si5", "group": "SiH₃, which leaves", "length_ang": 3.366, "bond_order": 0.17, "charge": -0.24}, {"atoms": "Si2–O1", "group": "OH", "length_ang": 1.655, "bond_order": 0.77, "charge": -0.88, "hydrogen_bonds_accepted": 1, "angle_from_the_leaving_atom": 92}, {"atoms": "Si2–Si3", "group": "SiH₃", "length_ang": 2.344, "bond_order": 0.95, "charge": 0.34, "angle_from_the_leaving_atom": 72}, {"atoms": "Si2–Si4", "group": "SiH₃", "length_ang": 2.342, "bond_order": 0.94, "charge": 0.32, "angle_from_the_leaving_atom": 71}, {"atoms": "Si2–F6", "group": "F", "length_ang": 1.676, "bond_order": 0.53, "charge": -0.62, "hydrogen_bonds_accepted": 0, "angle_from_the_leaving_atom": 166}]}, {"point": "intermediate 2", "what": "an intermediate with the bond broken and a new group on the centre", "molecules": "Si₃H₇OF + SiH₃⁻ + HF + 6 H₂O", "free_energy_at_25_C_kJ_per_mol": {"ωB97M-V": 72.1, "PBE0-D3(BJ)": 75.4, "r²SCAN-D4": 75.9, "LC-ωPBE-D3(BJ)": 88.5, "ωB97M-V in C-PCM": 70.1}, "energy_without_thermal_terms_by_ωB97M-V_kJ_per_mol": 20.8, "centre": "Si2", "centre's_charge": 1.1, "centre's_neighbours": [{"atoms": "Si2–Si5", "group": "SiH₃, which leaves", "length_ang": 3.957, "bond_order": 0, "charge": -0.27}, {"atoms": "Si2–O1", "group": "OH", "length_ang": 1.654, "bond_order": 0.76, "charge": -0.87, "hydrogen_bonds_accepted": 2, "angle_from_the_leaving_atom": 76}, {"atoms": "Si2–Si3", "group": "SiH₃", "length_ang": 2.36, "bond_order": 0.94, "charge": 0.34, "angle_from_the_leaving_atom": 77}, {"atoms": "Si2–Si4", "group": "SiH₃", "length_ang": 2.361, "bond_order": 0.94, "charge": 0.34, "angle_from_the_leaving_atom": 74}, {"atoms": "Si2–F6", "group": "F", "length_ang": 1.648, "bond_order": 0.59, "charge": -0.6, "hydrogen_bonds_accepted": 0, "angle_from_the_leaving_atom": 179}]}, {"point": "saddle 4", "what": "Between the two ends of its descents, H14 moves from O1 to O12, H24 moves from F7 to O8 and H33 moves from O12 to Si5.", "unstable_mode_per_cm": "323i", "that_mode_mostly_changes": ["O1–H14", "O12–H14"], "free_energy_at_25_C_kJ_per_mol": {"ωB97M-V": 86.9, "PBE0-D3(BJ)": 81.2, "r²SCAN-D4": 76.6, "LC-ωPBE-D3(BJ)": 99.5, "ωB97M-V in C-PCM": 82.3}, "energy_without_thermal_terms_by_ωB97M-V_kJ_per_mol": 48.3, "centre": "Si2", "centre's_charge": 1.12, "centre's_neighbours": [{"atoms": "Si2–Si5", "group": "SiH₃, which leaves", "length_ang": 5.184, "bond_order": 0, "charge": -0.23}, {"atoms": "Si2–O1", "group": "O", "length_ang": 1.616, "bond_order": 0.87, "charge": -0.96, "hydrogen_bonds_accepted": 3, "angle_from_the_leaving_atom": 60}, {"atoms": "Si2–Si3", "group": "SiH₃", "length_ang": 2.361, "bond_order": 0.92, "charge": 0.3, "angle_from_the_leaving_atom": 53}, {"atoms": "Si2–Si4", "group": "SiH₃", "length_ang": 2.36, "bond_order": 0.93, "charge": 0.32, "angle_from_the_leaving_atom": 136}, {"atoms": "Si2–F6", "group": "F", "length_ang": 1.651, "bond_order": 0.58, "charge": -0.6, "hydrogen_bonds_accepted": 0, "angle_from_the_leaving_atom": 118}], "other_changing_bonds": [{"atoms": "O1–H14", "length_ang": 1.285, "bond_order": 0.35}, {"atoms": "F7–H24", "length_ang": 1.067, "bond_order": 0.48}, {"atoms": "O8–H24", "length_ang": 1.306, "bond_order": 0.34}, {"atoms": "O12–H14", "length_ang": 1.141, "bond_order": 0.49}, {"atoms": "O12–H33", "length_ang": 1.05, "bond_order": 0.62}]}, "the products' complex"], "barrier_at_25_C_kJ_per_mol": {"ωB97M-V": 86.9, "PBE0-D3(BJ)": 81.2, "r²SCAN-D4": 80.8, "LC-ωPBE-D3(BJ)": 99.5, "ωB97M-V in C-PCM": 82.8}}, "net_reaction": {"about": "That bond's reaction with the neutral reagent, between separate molecules in the continuum with no explicit water, each at 1 mol/L but for water, which is pure. Against eight measured equilibria, ωB97M-V's net reactions are 28 kJ/mol (109%) too favourable for the four in which HF replaces a borate's OH, and 6 (47%) off on average for the rest. Against the NBS tables (Wagman et al., J. Phys. Chem. Ref. Data 11, Suppl. 2, 1982), ωB97M-V in SMD hydrates a lone HF 14 kJ/mol (43%) too weakly, and a water 4 kJ/mol (16%) too strongly, which by itself makes the side with HF too high.", "smiles": "F + O[Si]([SiH3])([SiH3])[SiH3] >> O[Si](F)([SiH3])[SiH3] + [SiH4]", "free_energy_at_25_C_kJ_per_mol": {"ωB97M-V": -133.3, "PBE0-D3(BJ)": -108.3, "r²SCAN-D4": -126.1, "LC-ωPBE-D3(BJ)": -116.9, "CCSD(T)": -126.3, "ωB97M-V in C-PCM": -134.7}, "energy_without_thermal_terms_by_ωB97M-V_kJ_per_mol": -126.2}, "other_saddles_or_held_points": {"about": "These are the structures' own B3LYP-D4 energies, with no thermal terms, above the reactants' complex. None is on the paths above.", "list": [{"between": ["the products' complex", "an intermediate with the bond broken and a new group on the centre"], "is_a_saddle": true, "energy_kJ_per_mol": 79.9, "changing_bonds_ang": ["Si–H 2.03", "O–H 1.11"]}, {"between": ["intermediate 2", "an intermediate with the bond broken and a new group on the centre"], "is_a_saddle": true, "energy_kJ_per_mol": 85.5, "changing_bonds_ang": ["Si–F 2.34"]}]}, "starts_in_the_search": 8187, "series": ["Si–SiH₃, with OH or SiH₃ on the centre, in which what changes is the number of SiH₃ groups on the centre", "Si(OH)–SiH₃, with SiH₃ or GeH₃ on the centre, in which what changes is the number of GeH₃ groups on the centre", "M(OH) with three M′H₃ groups, one of which leaves, in which what changes is the elements M and M′", "Si(SiH₃)(OH)R–SiH₃, in which what changes is the group R on the centre", "Si(SiH₃)₂(OH)–SiH₃ with each etchant"], "structures_ang": {"the separate cluster": ["O 1.769 0.957 -0.796", "Si 0.400 0.199 -0.180", "Si 0.738 -2.098 -0.523", "Si 0.139 0.630 2.121", "Si -1.545 0.896 -1.312", "H 1.812 1.925 -0.749", "H 1.955 -2.570 0.191", "H -0.440 -2.839 0.001", "H 0.890 -2.403 -1.970", "H 1.317 0.153 2.893", "H -0.026 2.088 2.373", "H -1.073 -0.075 2.619", "H -1.761 2.358 -1.143", "H -2.724 0.178 -0.758", "H -1.449 0.602 -2.767"], "the reactants' complex": ["O 0.507 0.440 0.549", "Si 1.863 0.989 1.362", "Si 3.680 1.178 -0.124", "Si 2.429 -0.472 3.119", "Si 1.303 3.099 2.225", "F -1.825 -1.861 -4.025", "F 0.099 -0.962 -3.147", "O -3.553 -1.576 -1.919", "O -3.055 0.983 -0.997", "O -0.458 1.400 -1.931", "O -2.101 -0.023 1.461", "O -2.129 -2.521 0.173", "O 0.440 -1.877 -0.642", "H 0.536 -0.474 0.113", "H 4.884 1.665 0.601", "H 3.999 -0.141 -0.733", "H 3.370 2.134 -1.221", "H 2.750 -1.829 2.599", "H 3.620 0.047 3.844", "H 1.305 -0.598 4.085", "H 0.142 2.997 3.149", "H 0.952 4.042 1.129", "H 2.462 3.652 2.975", "H -0.919 -1.443 -3.628", "H -2.983 -1.695 -2.709", "H -3.429 -0.630 -1.659", "H -2.814 0.702 -0.085", "H -2.180 1.185 -1.407", "H -0.249 0.582 -2.439", "H -0.077 1.221 -1.046", "H -1.173 0.226 1.262", "H -2.158 -0.955 1.156", "H -2.423 -3.396 0.467", "H -2.700 -2.279 -0.606", "H 0.334 -1.605 -1.584", "H -0.448 -2.208 -0.368"], "saddle 1": ["O 0.981 -0.922 0.020", "Si 2.143 0.295 -0.258", "Si 2.544 1.746 1.539", "Si 2.197 1.243 -2.403", "Si 4.166 -0.986 -0.250", "F 0.305 1.517 -0.277", "F -4.711 -1.074 0.851", "O -1.738 0.735 -1.763", "O -3.670 1.397 0.154", "O -0.801 -1.090 2.059", "O -1.774 -1.956 -1.807", "O -2.728 -2.370 0.662", "O -1.413 1.638 1.729", "H 1.313 -1.827 -0.080", "H 3.926 1.597 2.085", "H 2.378 3.178 1.170", "H 1.606 1.444 2.655", "H 1.028 0.777 -3.200", "H 2.165 2.730 -2.363", "H 3.420 0.860 -3.169", "H 5.315 -0.068 -0.515", "H 4.242 -2.054 -1.295", "H 4.470 -1.667 1.047", "H -2.492 0.966 -1.173", "H -0.940 1.015 -1.246", "H -2.387 -2.264 -0.272", "H -2.924 1.510 0.793", "H -4.097 0.555 0.414", "H -0.377 -1.518 2.818", "H -0.097 -1.013 1.364", "H -2.390 -2.224 -2.505", "H -1.754 -0.958 -1.841", "H -3.828 -1.660 0.769", "H -2.032 -1.954 1.238", "H -1.292 0.724 2.061", "H -0.752 1.678 0.991"], "intermediate 1": ["O 0.902 -1.057 -0.069", "Si 1.881 0.341 -0.350", "Si 2.537 1.647 1.496", "Si 2.077 1.198 -2.539", "Si 4.003 -0.885 -0.417", "F 0.230 1.243 -0.321", "F -4.761 -1.144 0.725", "O -2.047 1.085 -1.838", "O -3.760 1.402 0.336", "O -0.799 -1.290 2.084", "O -1.371 -1.592 -1.624", "O -2.742 -2.380 0.530", "O -1.420 1.429 1.838", "H 1.398 -1.889 -0.060", "H 2.179 0.921 2.751", "H 4.014 1.844 1.526", "H 1.910 2.997 1.585", "H 1.070 0.522 -3.409", "H 1.812 2.662 -2.628", "H 3.412 0.959 -3.159", "H 5.116 0.062 -0.747", "H 4.095 -1.964 -1.457", "H 4.436 -1.561 0.852", "H -2.731 1.212 -1.138", "H -1.202 1.241 -1.366", "H -2.295 -2.131 -0.332", "H -2.986 1.421 0.948", "H -4.177 0.529 0.489", "H -0.355 -1.739 2.819", "H -0.123 -1.210 1.366", "H -1.710 -0.682 -1.804", "H -0.531 -1.425 -1.140", "H -3.859 -1.699 0.640", "H -2.100 -2.062 1.216", "H -1.287 0.502 2.130", "H -0.817 1.489 1.067"], "saddle 2": ["O 0.852 -0.487 -0.459", "Si 1.359 1.091 -0.604", "Si 2.418 1.830 1.369", "Si 2.560 1.457 -2.602", "Si 3.837 -1.714 -0.302", "F -0.060 1.912 -0.733", "F -4.591 -1.567 0.868", "O -2.621 1.056 -1.855", "O -3.897 1.091 0.567", "O -0.564 -1.133 1.812", "O -1.440 -1.443 -1.824", "O -2.453 -2.504 0.414", "O -1.679 1.365 2.202", "H 1.713 -1.059 -0.440", "H 3.873 1.543 1.279", "H 2.233 3.296 1.544", "H 1.856 1.127 2.550", "H 2.301 0.362 -3.572", "H 2.144 2.749 -3.213", "H 4.014 1.521 -2.310", "H 5.011 -0.957 -0.905", "H 4.174 -3.094 -0.852", "H 4.406 -1.899 1.099", "H -3.118 1.079 -0.996", "H -1.796 1.530 -1.658", "H -2.137 -2.167 -0.475", "H -3.140 1.202 1.190", "H -4.206 0.172 0.709", "H 0.014 -1.521 2.487", "H 0.017 -0.946 1.036", "H -0.575 -1.185 -1.439", "H -1.920 -0.581 -1.900", "H -3.641 -1.991 0.665", "H -1.803 -2.107 1.048", "H -1.254 0.476 2.159", "H -1.886 1.499 3.139"], "the products' complex": ["O 1.422 1.935 0.373", "Si 1.548 1.008 -1.026", "Si 2.716 -1.041 -0.946", "Si 0.457 1.786 -2.964", "Si -1.335 -2.069 -2.539", "F -0.012 0.108 -0.615", "F 3.046 1.801 -1.449", "O -0.840 2.146 1.929", "O -2.539 0.863 0.108", "O 0.312 0.147 3.506", "O 2.816 0.997 2.540", "O -0.424 -1.614 1.508", "O -3.242 -1.507 1.470", "H 2.407 1.405 1.738", "H 4.029 -0.893 -0.253", "H 2.000 -2.167 -0.286", "H 3.033 -1.496 -2.333", "H 1.099 2.996 -3.555", "H 0.464 0.745 -4.033", "H -0.974 2.128 -2.718", "H -1.895 -0.730 -2.831", "H -1.667 -2.474 -1.154", "H -1.939 -3.052 -3.478", "H 0.552 1.955 0.846", "H -0.539 1.456 2.567", "H -1.542 1.715 1.391", "H -1.690 0.592 -0.298", "H -2.862 0.053 0.555", "H 0.133 -2.068 -2.736", "H 0.076 -0.548 2.844", "H 1.228 0.413 3.264", "H 3.220 1.734 3.021", "H -0.224 -1.050 0.733", "H -1.404 -1.643 1.535", "H -3.703 -2.203 0.975", "H -3.725 -1.429 2.308"], "saddle 3": ["O 1.319 -0.307 -0.624", "Si 1.671 1.133 -1.361", "Si 2.492 2.672 0.204", "Si 0.194 1.826 -3.040", "Si -0.965 2.642 0.088", "F 3.055 0.750 -2.225", "F -2.527 -1.719 1.405", "O -2.466 -0.385 -0.916", "O 1.439 -0.816 2.076", "O -0.487 -2.012 -1.632", "O -1.065 -3.396 0.544", "O 0.996 -3.451 2.088", "O -1.079 -0.001 2.830", "H 0.699 -0.949 -1.059", "H 3.965 2.484 0.373", "H 2.285 4.054 -0.302", "H 1.877 2.551 1.550", "H -1.086 1.076 -3.039", "H -0.078 3.283 -2.927", "H 0.803 1.613 -4.394", "H -1.200 2.443 1.587", "H -2.426 2.869 -0.295", "H -0.562 4.105 0.158", "H -2.556 -0.795 -0.020", "H -1.957 0.437 -0.770", "H -1.740 -2.650 0.972", "H 0.559 -0.493 2.391", "H 1.435 -0.613 1.112", "H -1.282 -1.412 -1.535", "H -0.476 -2.329 -2.548", "H -0.233 -3.456 1.139", "H -0.775 -3.008 -0.335", "H 1.245 -2.481 2.111", "H 1.758 -3.907 1.697", "H -1.650 -0.621 2.310", "H -1.179 0.862 2.388"], "intermediate 2": ["O 0.221 0.640 -0.810", "Si -0.416 2.167 -0.828", "Si -2.770 2.136 -0.663", "Si 0.737 3.654 0.598", "Si -1.063 0.872 2.855", "F -0.108 2.688 -2.361", "F -0.934 -3.273 -2.328", "O -1.470 -1.553 -0.769", "O 1.782 -3.018 -1.910", "O 1.871 -0.400 -2.816", "O 1.808 -2.809 0.777", "O 1.708 -0.101 1.177", "O -0.793 -2.369 1.693", "H 0.838 0.357 -0.048", "H -3.370 2.190 -2.026", "H -3.261 0.914 0.016", "H -3.226 3.335 0.087", "H 1.453 2.936 1.680", "H -0.226 4.615 1.195", "H 1.735 4.428 -0.193", "H -0.774 1.894 3.949", "H -1.199 1.882 1.708", "H -2.557 0.723 3.122", "H -1.172 -2.509 -1.643", "H -1.282 -1.884 0.157", "H -0.873 -0.775 -0.876", "H 0.849 -3.230 -2.121", "H 1.892 -2.094 -2.241", "H 1.286 0.039 -2.160", "H 2.728 0.043 -2.720", "H 2.501 -3.376 1.146", "H 1.836 -2.934 -0.212", "H 1.005 -0.012 1.869", "H 1.829 -1.076 1.071", "H 0.137 -2.607 1.473", "H -0.724 -1.492 2.148"], "saddle 4": ["O 0.504 0.978 -0.367", "Si -0.125 2.435 -0.674", "Si -1.971 2.969 0.697", "Si -0.555 2.649 -2.985", "Si -2.013 -0.392 3.240", "F 1.009 3.583 -0.324", "F 0.717 -2.348 -2.909", "O -0.741 -1.113 -1.502", "O 2.801 -2.302 -1.110", "O 3.028 0.435 -1.228", "O 1.486 -2.518 1.212", "O 0.846 0.001 1.827", "O -1.198 -2.750 0.582", "H 0.668 0.482 0.807", "H -3.003 1.903 0.610", "H -1.566 3.141 2.117", "H -2.583 4.244 0.228", "H 0.649 2.279 -3.778", "H -0.942 4.042 -3.336", "H -1.669 1.745 -3.375", "H -2.142 -1.052 4.607", "H -3.083 0.674 3.411", "H -2.872 -1.403 2.472", "H 0.062 -1.784 -2.283", "H -0.261 -0.335 -1.101", "H -0.975 -1.705 -0.733", "H 2.117 -2.434 -1.800", "H 2.972 -1.328 -1.138", "H 2.114 0.671 -0.923", "H 3.621 0.829 -0.571", "H 1.990 -3.062 1.836", "H 2.012 -2.496 0.361", "H -0.081 -0.074 2.315", "H 1.135 -0.942 1.653", "H -0.265 -2.766 0.899", "H -1.688 -2.254 1.265"]}, "run_times": ["search by a learned potential (OrbMol-v2) plus a model of solvation (36 atoms): 883 s on 32 vCPUs (AMD EPYC).", "convergence of saddles, with the descents to their ends, by B3LYP-D4 in C-PCM water, in PySCF, 7 runs (36 atoms): 350 to 2,836 s each on 16 vCPUs (AMD EPYC, Intel Xeon).", "relaxation of the lowest candidates by B3LYP-D4 in C-PCM water, in PySCF, 5 runs (36 atoms): 65 to 1,297 s each on 16 vCPUs (AMD EPYC, Intel Xeon).", "vibrations by B3LYP-D4 in C-PCM water, in PySCF, 8 runs (36 atoms): 813 to 2,167 s each on 32 vCPUs (AMD EPYC, Intel Xeon).", "search by a learned potential (OrbMol-v2) plus a model of solvation, 3 runs (12 to 21 atoms): 21 to 1,103 s each on 16 vCPUs (AMD EPYC, Intel Xeon).", "relaxation of the lowest candidates by B3LYP-D4 in C-PCM water, in PySCF, 5 runs (2 to 21 atoms): 12 to 281 s each on 4 vCPUs (AMD EPYC).", "vibrations by B3LYP-D4 in C-PCM water, in PySCF, 2 runs (15 to 21 atoms): 125 to 340 s each on 16 vCPUs (AMD EPYC).", "search by a learned potential (OrbMol-v2) plus a model of solvation, 2 runs (2 to 5 atoms): 11 to 16 s each on 4 vCPUs (AMD EPYC).", "vibrations by B3LYP-D4 in C-PCM water, in PySCF, 3 runs (2 to 12 atoms): 7 to 212 s each on 4 vCPUs (AMD EPYC).", "def2-TZVPD single points in PySCF, in four functionals in SMD water, and in ωB97M-V also in C-PCM and a vacuum, 8 runs (36 atoms): 898 to 1,144 s each on 8 vCPUs (AMD EPYC).", "def2-TZVPD single points in PySCF, in four functionals in SMD water, and in ωB97M-V also in C-PCM and a vacuum, 5 runs (2 to 21 atoms): 11 to 374 s each on 4 vCPUs (AMD EPYC)."]}